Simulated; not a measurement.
{"formula": "La3AuGeS7", "space_group": "P6_3", "property": "Pockels effect", "method": {"name": "r²SCAN perturbation theory for χ⁽²⁾, the Raman tensors, the Born charges and the vibrations at Γ, in a clamped cell at 0 K and at low optical frequency", "program": "The DFT code, with our own scripts for combining those by Veithen, Gonze and Ghosez's formula", "known_error": "In our tests on ten bulk crystals with gaps over 1.5 eV in r²SCAN, a main entry was typically 16% from the measured one and 0.6 to 1.3 times it, but three or four times off against films of AlN and GaN, and other entries were rougher."}, "notes": ["r is in Voigt's notation, with x along a and z along c. Symmetry gives the entries that aren't listed, and all change sign in the inverted crystal.", "Each largest value is over all polarisations of the light and directions of the field. The field's sense, which isn't given, is the one that makes r positive, and its parts' signs follow that.", "A field E changes the refractive index n by −n³rE/2.", "The values leave out spin–orbit coupling.", "The remaining notes are on the crystal's structure and ground state.", "The gap in r²SCAN is typically 20 to 30% too narrow, by our tests.", "With spin–orbit coupling a gap in r²SCAN is usually too narrow, so it needn't be nearer the real one than the gap without."], "values": {"largest_r_pm_per_V": 0.94, "largest_n3r_pm_per_V": 17.2, "largest_n3r_over_the_permittivity_along_the_field_pm_per_V": 1.09, "of_the_largest_r": {"light_polarised": "at θ = 37° from z, at any φ", "field": "at θ = 45° from z and at the light's φ plus 20°", "electrons_part_pm_per_V": 0.5, "ions_part_pm_per_V": 0.44, "clamped_permittivity_along_the_field": 15.8, "vibrations_that_give_most": [{"frequency_cm-1": 119, "part_pm_per_V": 0.31, "kinetic_energy": "44% on S, 30% on Ge and 26% on La"}, {"frequency_cm-1": 154, "part_pm_per_V": 0.19, "kinetic_energy": "89% on La"}, {"frequency_cm-1": 246, "part_pm_per_V": -0.18, "kinetic_energy": "85% on S and 13% on Ge"}]}, "r_pm_per_V": {"r33": -0.81, "r51": -0.65, "r13": -0.42, "r41": 0.23}, "electrons_parts_pm_per_V": {"r33": 0.02, "r51": -0.57, "r13": -0.56, "r41": 0.0}, "ions_parts_pm_per_V": {"r33": -0.82, "r51": -0.08, "r13": 0.14, "r41": 0.23}, "refractive_indices_for_light_polarised": {"across c": 2.649, "along c": 2.63}}, "structure": {"cell": {"a": 10.455, "c": 5.931}, "sites": [["La", "6c", 0.1245, 0.358, 0], ["Au", "2a", 0, 0, 0.4753], ["Ge", "2b", "1/3", "2/3", 0.5855], ["S", "2b", "1/3", "2/3", 0.2163], ["S", "6c", 0.0913, 0.2642, 0.486], ["S", "6c", 0.1104, 0.5874, 0.7353]], "relaxed_in": "r²SCAN", "starting_structure": "a guess, made by putting other elements into another crystal's structure, and relaxing or resizing it with learned potentials"}, "ground_state": {"method": "r²SCAN", "program": "dft", "energy_above_hull_meV_per_atom": 0, "magnetic_order": "none"}, "notes_on_the_results": {"notes": ["The electrons' response keeps r²SCAN's own gap, which is about 2.1 eV on its k-mesh, though a mesh can miss the band edges. The cell is clamped, as above its acoustic resonances, so the part that a piezoelectric strain adds is left out.", "The product n³r is largest for about the same light and field as r.", "The ratio of n³r to the clamped permittivity along the field is largest for about the same light and field as r."]}, "run_times": {"this_property": ["r²SCAN DFPT Raman tensors and χ⁽²⁾ with their ground state (24 atoms, 36 k-points, further k-points of its own for the field's response): 5.9 min on 16 vCPUs (Intel Xeon).", "r²SCAN DFPT Γ-point phonons, permittivity and Born charges with their ground state (24 atoms, 45 k-points, further k-points of its own for the field's response): 2.3 min on 16 vCPUs (AMD EPYC).", "Together these used 2.2 vCPU-hours."]}}